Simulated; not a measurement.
{"material": "Ni₃Ge on 6H-SiC(0001)", "family": "contacts to silicon carbide", "design": {"semiconductor": "6H-SiC", "face": "(0001)", "contact": "Ni3Ge"}, "name": "Ni₃Ge on 6H-SiC(0001)", "semiconductor": "6H-SiC", "semiconductor_face": "(0001)", "contact": "Ni3Ge", "contact_structure": "Cu₃Au type", "contact_space_group": "Pm-3m", "spin": "none, so any magnetic order is left out", "terminating_element": null, "segregated_element": null, "method": "Periodic cells of alternating semiconductor and contact, each with two interfaces and its own orientation of the contact, which takes the strain. The learned potential PET-MAD chose each cell's endings and arrangement. Our DFT code then relaxed all but the semiconductor's middle in r²SCAN (PAW, 480 eV). A barrier joins r²SCAN's Fermi level to the bulk's HSE06 band edges through the electrostatic potential in that middle, with spin–orbit coupling in the valence edge. It is the named face's, and the interface energy is the mean of that face's and the opposite one's. The interface energy is against the bulk semiconductor and the strained contact, whose strain energy is the learned potential's, at the chemical potentials given, which are in the middle of any range that is left free, and against the pure element for any added atoms. That with no reservoir has each cell at the potentials that favour it least, of those that the two crystals allow. A relaxation has settled once its forces are under 0.12 eV/Å and the next step promises under 0.03 eV, or once they are under 0.35 eV/Å and two steps have gained under 0.03 eV.", "check_against_measurements": {"summary": "This method failed its comparison with measurements on such contacts. Against 8 published barriers of cleanly laid or reacted contacts on bare 6H-SiC, it was 0.39 eV off (root mean square), and 0.18 eV too high on average. Seven more, on oxygen-covered 3C-SiC, were 0.71 eV too low. Over all 15, the difference between two contacts was 0.51 eV off, which is worse than the 0.41 eV of predicting none, and had the right sign in only 12 of 23 pairs that differ by 0.2 eV or more. Most compounds, and interface energies, are unchecked. The calculated gaps are 0.11 to 0.14 eV under the measured ones in Hara's thesis (Kyoto University). So these values are this method's, and aren't known to be a real contact's.", "properties": {}}, "notes": ["with one cell, the barrier is that of the arrangement found, and another search could give a different one", "on this polar face the barrier is rough, as the potential's slope in the semiconductor's middle is followed in a straight line to the face", "every interface is clean and at 0 K; the search lets the outer 3 to 4 Å of each crystal mix, which for a reactive metal can take up most or all of the contact, as that may be only 11 Å thick", "the search is short and can miss the lowest arrangement, and the barriers have no image lowering or band bending", "the k-mesh is shifted to leave out the zone's centre, so states at a band's very edge aren't sampled; a negative barrier means that the Fermi level lies in the band, and its size is rough", "VASP supplied the band edges' small steps from the k-mesh to the true extrema, and the spin–orbit shift", "the search could add or remove outer atoms, so the element that meets the contact needn't be the one that usually ends this face"], "electron_barrier_eV": 1.03, "hole_barrier_eV": 1.88, "hse06_band_gap_eV": 2.91, "interface_energy_J_per_m2": 1.14, "interface_energy_with_no_reservoir_J_per_m2": 1.68, "values_are": "means over the cells", "cells_without_a_result": 0, "barrier_standard_error_eV": 0.27, "barrier_standard_error_is": "from the 0.27 eV by which such a contact's cells usually scatter", "chemical_potentials_against_the_elements_eV": {"Si": -0.36, "C": -0.36, "Ni": -0.16, "Ge": -0.49}, "cells": [{"contact_face": "(100)", "contact_strains_percent": [6.7, 2.6], "area_angstrom2": 41.0, "formula": "C40Ge12Ni42Si45", "electron_barrier_eV": 1.03, "hole_barrier_eV": 1.88, "interface_energy_J_per_m2": 1.14, "rough_electron_barrier_at_the_opposite_face_eV": 0.81, "k_mesh": [6, 4, 1], "largest_force_eV_per_angstrom": 0.041, "relaxation_settled": true, "thickest_mixed_layer_angstrom": 0.0, "contact_atoms": 54, "contact_atoms_over_3.6_angstrom_from_the_semiconductors": 34, "structure_from_the_learned_potential": {"lattice_angstrom": [[0.0, 5.329, 0.0], [-7.692, -2.664, 0.0], [1.723, -0.321, 36.764]], "species": ["Ni", "Ge", "Ge", "Ni", "Ge", "Ni", "Ni", "Ni", "Ni", "Ni", "Ni", "Ni", "Si", "Si", "Si", "Si", "Si", "C", "C", "C", "C", "C", "Si", "Si", "Si", "Si", "Si", "C", "C", "C", "C", "C", "Si", "Si", "Si", "Si", "Si", "C", "C", "C", "C", "C", "Si", "Si", "Si", "Si", "Si", "C", "C", "C", "C", "C", "Si", "Si", "Si", "Si", "Si", "C", "C", "C", "C", "C", "Si", "Si", "Si", "Si", "Si", "C", "C", "C", "C", "C", "Si", "Si", "Si", "Si", "Si", "C", "C", "C", "C", "C", "Si", "Si", "Si", "Si", "Si", "C", "C", "C", "C", "C", "Si", "Si", "Si", "Si", "Si", "Ni", "Ni", "Ni", "Ni", "Ni", "Ni", "Ge", "Ge", "Ni", "Ge", "Ni", "Ni", "Ni", "Ni", "Ni", "Ni", "Ni", "Ni", "Ni", "Ni", "Ni", "Ge", "Ge", "Ge", "Ni", "Ni", "Ni", "Ni", "Ni", "Ni", "Ni", "Ni", "Ni", "Ge", "Ge", "Ge", "Ni", "Ni", "Ni", "Ni", "Ni", "Ni"], "cartesian_positions_angstrom": [[-4.615, -0.907, -12.886], [-2.03, 4.438, -12.883], [-7.203, -0.901, -12.882], [-1.997, 1.776, -12.807], [-4.617, 1.78, -12.813], [-7.234, 1.787, -12.807], [-3.354, 0.39, -11.181], [-5.886, 0.389, -11.181], [-3.343, 3.162, -11.14], [-5.888, 3.164, -11.136], [-0.76, 3.1, -10.975], [-0.784, 0.436, -10.969], [-4.615, -0.86, -9.784], [-2.435, 1.75, -9.765], [-6.796, 1.751, -9.763], [-7.282, -0.908, -9.685], [-1.951, 4.419, -9.684], [-2.998, 1.764, -7.911], [-6.233, 1.763, -7.909], [-4.616, -0.872, -7.882], [-7.636, -0.894, -7.828], [-1.596, 4.434, -7.828], [-4.616, 2.649, -7.345], [-0.03, -0.001, -7.209], [-1.511, 2.663, -7.209], [-3.093, 0.01, -7.207], [-6.139, 0.009, -7.207], [-6.147, 0.005, -5.333], [-3.085, 0.005, -5.333], [-4.616, 2.656, -5.41], [-0.009, -0.001, -5.333], [-1.532, 2.663, -5.333], [0.004, 1.777, -4.706], [-4.616, -0.898, -4.721], [-6.148, 1.781, -4.72], [-1.543, 4.442, -4.706], [-3.083, 1.78, -4.72], [0.0, 1.776, -2.831], [-4.615, -0.888, -2.831], [-6.153, 1.776, -2.831], [-1.538, 4.441, -2.831], [-3.077, 1.776, -2.831], [-1.538, 0.888, -2.204], [-6.153, -1.776, -2.204], [0.0, 3.553, -2.204], [-3.077, 3.553, -2.204], [-4.615, 0.888, -2.204], [-1.538, 0.888, -0.317], [-6.153, -1.776, -0.317], [0.0, 3.553, -0.317], [-3.077, 3.553, -0.317], [-4.615, 0.888, -0.317], [-6.153, 0.0, 0.314], [-3.077, 0.0, 0.314], [-4.615, 2.664, 0.314], [0.0, 0.0, 0.314], [-1.538, 2.664, 0.314], [-6.153, 0.0, 2.206], [-3.077, 0.0, 2.206], [-4.615, 2.664, 2.206], [0.0, 0.0, 2.206], [-1.538, 2.664, 2.206], [-1.538, 0.888, 2.831], [-6.153, -1.776, 2.831], [0.0, 3.553, 2.831], [-3.077, 3.553, 2.831], [-4.615, 0.888, 2.831], [-1.538, 0.889, 4.723], [-6.156, -1.777, 4.724], [0.003, 3.552, 4.721], [-3.079, 3.555, 4.72], [-4.613, 0.888, 4.723], [-0.001, 1.779, 5.35], [-4.622, -0.889, 5.348], [-6.15, 1.774, 5.35], [-1.536, 4.438, 5.341], [-3.076, 1.782, 5.344], [-1.534, 4.436, 7.229], [-3.074, 1.787, 7.237], [-4.627, -0.887, 7.244], [-7.693, -0.882, 7.248], [-6.146, 1.774, 7.25], [-3.076, 0.002, 7.825], [-7.689, 2.666, 7.852], [-4.61, 2.668, 7.874], [-1.537, 2.668, 7.878], [-6.163, 0.003, 7.89], [-3.072, -0.002, 9.696], [-7.694, 2.653, 9.74], [-1.54, 2.657, 9.792], [-4.608, 2.665, 9.789], [-6.162, -0.003, 9.825], [-3.069, 1.725, 10.392], [-4.587, -0.853, 10.402], [-1.552, 4.479, 10.408], [-6.154, 1.801, 10.433], [-0.022, 1.718, 10.454], [-1.602, 2.703, 11.96], [-4.337, 2.753, 11.998], [-6.579, 0.142, 12.098], [-6.838, 2.828, 12.363], [-4.11, 0.09, 12.426], [-1.609, 0.071, 12.493], [-0.291, 3.992, 13.836], [-2.896, 1.57, 13.869], [-2.905, 3.902, 13.849], [-5.462, -1.242, 13.876], [-0.328, 1.626, 13.874], [-5.452, 1.498, 13.891], [-4.186, 2.786, 15.622], [-1.608, 0.104, 15.384], [-6.72, 0.125, 15.599], [-1.608, 2.792, 15.645], [-6.762, 2.794, 15.508], [-4.158, 0.108, 15.454], [-2.885, 4.208, 17.206], [-0.345, 1.378, 17.212], [-5.447, 1.44, 17.222], [-2.889, 1.396, 17.207], [-0.329, 4.164, 17.214], [-5.455, -1.204, 17.223], [-4.161, 2.794, 18.859], [-1.613, 0.119, 18.942], [-6.752, 0.113, 18.865], [-1.617, 2.79, 18.837], [-6.731, 2.781, 18.91], [-4.178, 0.12, 18.92], [-2.892, 4.091, 20.59], [-0.332, 1.479, 20.561], [-5.453, 1.451, 20.559], [-2.893, 1.472, 20.567], [-0.338, 4.096, 20.563], [-5.447, -1.213, 20.564], [-4.186, 2.762, 22.262], [-1.611, 0.138, 22.254], [-6.732, 0.123, 22.239], [-1.605, 2.762, 22.271], [-6.747, 2.786, 22.22], [-4.176, 0.136, 22.264]]}, "structure_relaxed_in_r2scan": {"lattice_angstrom": [[0.0, 5.329, 0.0], [-7.692, -2.664, 0.0], [1.718, -0.328, 36.77]], "species": ["Ni", "Ge", "Ge", "Ni", "Ge", "Ni", "Ni", "Ni", "Ni", "Ni", "Ni", "Ni", "Si", "Si", "Si", "Si", "Si", "C", "C", "C", "C", "C", "Si", "Si", "Si", "Si", "Si", "C", "C", "C", "C", "C", "Si", "Si", "Si", "Si", "Si", "C", "C", "C", "C", "C", "Si", "Si", "Si", "Si", "Si", "C", "C", "C", "C", "C", "Si", "Si", "Si", "Si", "Si", "C", "C", "C", "C", "C", "Si", "Si", "Si", "Si", "Si", "C", "C", "C", "C", "C", "Si", "Si", "Si", "Si", "Si", "C", "C", "C", "C", "C", "Si", "Si", "Si", "Si", "Si", "C", "C", "C", "C", "C", "Si", "Si", "Si", "Si", "Si", "Ni", "Ni", "Ni", "Ni", "Ni", "Ni", "Ge", "Ge", "Ni", "Ge", "Ni", "Ni", "Ni", "Ni", "Ni", "Ni", "Ni", "Ni", "Ni", "Ni", "Ni", "Ge", "Ge", "Ge", "Ni", "Ni", "Ni", "Ni", "Ni", "Ni", "Ni", "Ni", "Ni", "Ge", "Ge", "Ge", "Ni", "Ni", "Ni", "Ni", "Ni", "Ni"], "cartesian_positions_angstrom": [[-4.615, -0.898, -12.911], [-2.03, 4.438, -12.884], [-7.201, -0.907, -12.882], [-1.996, 1.755, -12.813], [-4.616, 1.758, -12.822], [-7.236, 1.772, -12.813], [-3.349, 0.377, -11.179], [-5.887, 0.377, -11.184], [-3.35, 3.154, -11.158], [-5.878, 3.155, -11.152], [-0.772, 3.087, -10.957], [-0.768, 0.422, -10.952], [-4.616, -0.867, -9.796], [-2.431, 1.747, -9.779], [-6.8, 1.747, -9.779], [-7.297, -0.911, -9.669], [-1.936, 4.418, -9.669], [-2.993, 1.764, -7.918], [-6.238, 1.764, -7.918], [-4.616, -0.866, -7.893], [-7.636, -0.892, -7.817], [-1.596, 4.436, -7.817], [-4.615, 2.656, -7.36], [-0.025, 0.002, -7.208], [-1.514, 2.666, -7.207], [-3.091, 0.01, -7.211], [-6.14, 0.01, -7.211], [-6.144, 0.006, -5.33], [-3.086, 0.006, -5.33], [-4.615, 2.657, -5.409], [-0.008, -0.0, -5.328], [-1.531, 2.664, -5.327], [0.004, 1.779, -4.708], [-4.615, -0.896, -4.725], [-6.147, 1.78, -4.722], [-1.543, 4.443, -4.708], [-3.084, 1.78, -4.722], [0.0, 1.776, -2.831], [-4.615, -0.888, -2.831], [-6.153, 1.776, -2.831], [-1.538, 4.441, -2.831], [-3.077, 1.776, -2.831], [-1.538, 0.888, -2.204], [-6.153, -1.776, -2.204], [0.0, 3.553, -2.204], [-3.077, 3.553, -2.204], [-4.615, 0.888, -2.204], [-1.538, 0.888, -0.317], [-6.153, -1.776, -0.317], [0.0, 3.553, -0.317], [-3.077, 3.553, -0.317], [-4.615, 0.888, -0.317], [-6.153, 0.0, 0.314], [-3.077, 0.0, 0.314], [-4.615, 2.664, 0.314], [0.0, 0.0, 0.314], [-1.538, 2.664, 0.314], [-6.153, 0.0, 2.206], [-3.077, 0.0, 2.206], [-4.615, 2.664, 2.206], [0.0, 0.0, 2.206], [-1.538, 2.664, 2.206], [-1.538, 0.888, 2.831], [-6.153, -1.776, 2.831], [0.0, 3.553, 2.831], [-3.077, 3.553, 2.831], [-4.615, 0.888, 2.831], [-1.536, 0.895, 4.72], [-6.154, -1.773, 4.72], [0.006, 3.558, 4.717], [-3.077, 3.561, 4.715], [-4.611, 0.893, 4.72], [0.002, 1.786, 5.349], [-4.619, -0.884, 5.347], [-6.146, 1.78, 5.351], [-1.533, 4.444, 5.339], [-3.073, 1.79, 5.345], [-1.53, 4.446, 7.22], [-3.071, 1.798, 7.233], [-4.62, -0.879, 7.238], [-7.689, -0.872, 7.24], [-6.142, 1.784, 7.245], [-3.07, 0.014, 7.827], [-7.685, 2.676, 7.848], [-4.607, 2.68, 7.881], [-1.531, 2.679, 7.878], [-6.156, 0.012, 7.888], [-3.06, 0.017, 9.686], [-7.692, 2.665, 9.722], [-1.527, 2.682, 9.781], [-4.61, 2.689, 9.79], [-6.141, 0.01, 9.805], [-3.061, 1.745, 10.376], [-4.566, -0.828, 10.414], [-1.546, 4.505, 10.408], [-6.16, 1.812, 10.434], [-0.004, 1.733, 10.434], [-1.6, 2.697, 11.956], [-4.312, 2.715, 12.016], [-6.644, 0.135, 12.138], [-6.834, 2.792, 12.382], [-4.16, 0.034, 12.479], [-1.624, 0.046, 12.508], [-0.308, 3.955, 13.856], [-2.912, 1.558, 13.851], [-2.9, 3.874, 13.865], [-5.485, -1.288, 13.9], [-0.334, 1.582, 13.893], [-5.468, 1.481, 13.928], [-4.181, 2.752, 15.64], [-1.623, 0.081, 15.382], [-6.74, 0.112, 15.616], [-1.618, 2.76, 15.661], [-6.77, 2.785, 15.536], [-4.166, 0.062, 15.439], [-2.891, 4.192, 17.216], [-0.367, 1.357, 17.229], [-5.441, 1.407, 17.225], [-2.896, 1.354, 17.21], [-0.347, 4.158, 17.215], [-5.455, -1.217, 17.221], [-4.166, 2.779, 18.858], [-1.621, 0.098, 18.968], [-6.757, 0.09, 18.855], [-1.626, 2.776, 18.841], [-6.735, 2.756, 18.901], [-4.181, 0.102, 18.94], [-2.901, 4.059, 20.607], [-0.327, 1.472, 20.559], [-5.468, 1.439, 20.559], [-2.898, 1.472, 20.569], [-0.34, 4.066, 20.556], [-5.457, -1.234, 20.555], [-4.196, 2.74, 22.272], [-1.609, 0.125, 22.23], [-6.735, 0.108, 22.244], [-1.606, 2.739, 22.287], [-6.751, 2.774, 22.22], [-4.183, 0.125, 22.249]]}}], "notes_on_the_results": {"notes": ["the search could add or remove atoms at the chemical potentials given, as if from a reservoir, and the interface energy includes what that gained; had the two crystals been their only source, with pure elements left over, the same cells would give 1.68 J/m², or less if those elements reacted in turn"]}, "run_times": ["structure search with the learned potential PET-MAD, 3 runs (79 to 212 atoms): 544 to 1,340 s each on 16 vCPUs (AMD EPYC).", "r²SCAN relaxation in our DFT code (139 atoms): 296 s on 16 vCPUs (Intel Xeon).", "r²SCAN single point in our DFT code (139 atoms): 775 s on 16 vCPUs (AMD EPYC)."]}